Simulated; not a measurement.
{"formula": "YCr6Si6", "space_group": "Amm2", "property": "electric field gradients and quadrupole couplings", "method": {"name": "r²SCAN", "program": "dft", "known_error": "In our tests on 74 crystals, none a known magnet or with a U, 83 quadrupole couplings lay typically 10% from the measured ones, but small ones can be far off, and in four salts with nearly degenerate d orbitals Fe's Mössbauer splittings were mostly 1.6 to 3 times too large."}, "notes": ["The gradients are for atoms at rest. Vzz is the tensor's principal value of largest size. A coupling is the size of eQVzz/h, for the isotope's tabulated quadrupole moment Q (Stone, IAEA, INDC(NDS)-0833, 2021). A site's number counts its element's sites in the structure's order.", "The gradients are those of the magnetic state, whose order, uneven filling of the orbitals or slight distortion can give a site a gradient or an asymmetry that the structure's symmetry forbids. Where it makes a site's atoms differ, the largest is given. An NQR line leaves out the hyperfine field of that order, which would split it.", "The remaining notes are on the crystal's structure and ground state.", "r²SCAN puts the magnetic metals Cr, Fe and Co too low in energy beside many of their compounds, so one that has been made can seem unstable, most of all where that element is among its competing phases.", "A non-collinear magnetic order, of which none was calculated, may be lower.", "r²SCAN can give a metal moments that are too large, or that the real one lacks, and can choose the wrong order."], "caution": "Some of these results are doubtful; see the notes after them.", "structure": {"cell": {"a": 8.068, "b": 8.966, "c": 5.074}, "sites": [["Y", "2a", 0, 0, 0], ["Cr", "4c", 0.2501, 0, 0.4801], ["Cr", "8f", 0.2527, 0.2438, 0.2583], ["Si", "4c", 0.352, 0, 0.9746], ["Si", "4d", 0, 0.1649, 0.5076], ["Si", "4e", 0.5, 0.1587, 0.517]], "relaxed_in": "r²SCAN", "starting_structure": "a guess, made by putting other elements into a known structure and scaling its cell"}, "values": {"sites": {"Y": {"Vzz_1e21_V_per_m2": 1.61, "asymmetry": 0.39}, "Cr1": {"Vzz_1e21_V_per_m2": -3.88, "asymmetry": 0.68, "Vzz_axis": "along b", "isotope": "53Cr", "quadrupole_coupling_size_MHz": 14.1, "highest_NQR_line_MHz": 7.57}, "Cr2": {"Vzz_1e21_V_per_m2": -4.33, "asymmetry": 0.5, "Vzz_axis": "at 23° to its shortest bond (to Cr)", "isotope": "53Cr", "quadrupole_coupling_size_MHz": 15.7, "highest_NQR_line_MHz": 8.18}, "Si1": {"Vzz_1e21_V_per_m2": -2.94, "asymmetry": 0.09}, "Si2": {"Vzz_1e21_V_per_m2": -4.45, "asymmetry": 0.18}, "Si3": {"Vzz_1e21_V_per_m2": -6.41, "asymmetry": 0.21}}}, "ground_state": {"method": "r²SCAN", "program": "dft", "energy_above_hull_meV_per_atom": 110, "magnetic_order": "antiferromagnetic"}, "notes_on_the_results": {"notes": ["By Löwdin's projections, Cr1's d orbitals hold 5.24 electrons, and dxy + dx²−y² − (dxz + dyz)/2 − dz² is −0.02, with z along the axis of Vzz; Cr2's d orbitals hold 5.19 electrons, and dxy + dx²−y² − (dxz + dyz)/2 − dz² is −0.08, with z along the axis of Vzz. These counts move charge from anions to cations, so they compare only between sites with like neighbours, and to about 0.03 electron. A positive imbalance makes Vzz more positive, but uneven p orbitals, which aren't counted, often outweigh it.", "At Y, Si1, Si2 and Si3, a coarser mesh of k-points may change the gradient by up to a quarter, or by 0.04 × 10²¹ V/m² where it is small.", "The remaining notes are on the crystal's structure and ground state.", "The crystal's relaxation began in space group P6/mmm with 13 atoms in the primitive cell, and didn't keep that symmetry."]}, "run_times": {"this_property": ["r²SCAN single point with electric field gradients, 2 runs (26 atoms, spin-polarised): 1.7 min (144 k-points) and 3.1 min (280 k-points) on 16 vCPUs (AMD EPYC).", "r²SCAN single point (26 atoms, 240 k-points, spin-polarised): 3.6 min on 16 vCPUs (AMD EPYC).", "Together these used 2.3 vCPU-hours."]}}